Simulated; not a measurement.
{"formula": "NaBe4SbO7", "space_group": "P6_3mc", "property": "Raman spectrum", "method": {"name": "harmonic modes at Γ, from force constants, Born charges and Raman tensors by perturbation theory in r²SCAN, with Placzek's formula for a powder's areas at 532 nm and 300 K, off resonance", "program": "The DFT code, with our own scripts for the modes, their symmetries and their areas", "known_error": "In our tests on 40 insulators, half of 110 measured Raman lines were met within 1.4%, and nine in ten within 7%; the line of largest area was the one that is measured strongest in 8 of 10 crystals (whose spectra we took from memory), and no efficiency was set against a measured one."}, "notes": ["Strongest means of largest area. Widths aren't calculated, and a narrow line may stand taller.", "Only a few kinds of bond are examined in naming a mode's motion, so it may also stretch others.", "Stability away from Γ wasn't calculated.", "The values leave out spin–orbit coupling.", "The remaining notes are on the crystal's structure and ground state.", "The gap in r²SCAN is typically 20 to 30% too narrow, by our tests."], "caution": "Some of these results are doubtful; see the notes after them.", "values": {"lines_allowed_by_symmetry": 34, "strongest_line_cm-1": 770, "strongest_line_percent_of_area": 24, "strongest_line_efficiency_1e-9_per_cm_per_sr": 36, "total_efficiency_1e-9_per_cm_per_sr": 150, "lines": [{"frequency_cm-1": 110, "symmetry": "E2", "area_percent_of_strongest": "<1", "kinetic_energy_and_motion": "Sb 37%, O 37%, Na 21%"}, {"frequency_cm-1": 133, "symmetry": "E2", "area_percent_of_strongest": 4, "kinetic_energy_and_motion": "Na 76%, O 18%"}, {"frequency_cm-1": 135, "symmetry": "E1", "area_percent_of_strongest": 2, "kinetic_energy_and_motion": "Na 91%"}, {"frequency_cm-1": 137, "symmetry": "A1", "area_percent_of_strongest": 2, "kinetic_energy_and_motion": "Na 90%"}, {"frequency_cm-1": 170, "symmetry": "E1", "area_percent_of_strongest": "<1", "kinetic_energy_and_motion": "O 97%"}, {"frequency_cm-1": 208, "symmetry": "E2", "area_percent_of_strongest": 1, "kinetic_energy_and_motion": "O 60%, Sb 29%"}, {"frequency_cm-1": 294, "symmetry": "E1", "area_percent_of_strongest": "<1", "kinetic_energy_and_motion": "Sb 43%, O 40%, Be 17%"}, {"frequency_cm-1": 311, "symmetry": "E2", "area_percent_of_strongest": 30, "kinetic_energy_and_motion": "O 81%"}, {"frequency_cm-1": 333, "symmetry": "A1", "area_percent_of_strongest": "<1", "kinetic_energy_and_motion": "Sb 50%, O 39%"}, {"frequency_cm-1": 346, "symmetry": "E2", "area_percent_of_strongest": 1, "kinetic_energy_and_motion": "O 67%, Be 20%"}, {"frequency_cm-1": 394, "symmetry": "E1", "area_percent_of_strongest": 7, "kinetic_energy_and_motion": "O 86%"}, {"frequency_cm-1": 421, "symmetry": "E2", "area_percent_of_strongest": "<1", "kinetic_energy_and_motion": "O 72%, Be 27%"}, {"frequency_cm-1": 424, "symmetry": "A1", "area_percent_of_strongest": 19, "kinetic_energy_and_motion": "O 85%"}, {"frequency_cm-1": 467, "symmetry": "E1", "area_percent_of_strongest": "<1", "kinetic_energy_and_motion": "O 74%, Be 25%"}, {"frequency_cm-1": 575, "symmetry": "E1", "area_percent_of_strongest": 15, "kinetic_energy_and_motion": "O 61%, Be 37%"}, {"frequency_cm-1": 593, "symmetry": "E2", "area_percent_of_strongest": 13, "kinetic_energy_and_motion": "O 89%"}, {"frequency_cm-1": 616, "symmetry": "E2", "area_percent_of_strongest": "<1", "kinetic_energy_and_motion": "O 86%"}, {"frequency_cm-1": 636, "symmetry": "E1", "area_percent_of_strongest": 2, "kinetic_energy_and_motion": "O 81%"}, {"frequency_cm-1": 644, "symmetry": "A1", "area_percent_of_strongest": 43, "kinetic_energy_and_motion": "O 93%"}, {"frequency_cm-1": 664, "symmetry": "E1", "area_percent_of_strongest": "<1", "kinetic_energy_and_motion": "O 84%; stretches Be–O"}, {"frequency_cm-1": 678, "symmetry": "E2", "area_percent_of_strongest": 3, "kinetic_energy_and_motion": "Be 61%, O 38%; stretches Be–O"}, {"frequency_cm-1": 700, "symmetry": "E1", "area_percent_of_strongest": "<1", "kinetic_energy_and_motion": "Be 68%, O 32%; stretches Be–O"}, {"frequency_cm-1": 711, "symmetry": "A1", "area_percent_of_strongest": 13, "kinetic_energy_and_motion": "O 68%, Be 28%; stretches Be–O"}, {"frequency_cm-1": 712, "symmetry": "E2", "area_percent_of_strongest": 6, "kinetic_energy_and_motion": "O 51%, Be 48%; stretches Be–O"}, {"frequency_cm-1": 729, "symmetry": "E1", "area_percent_of_strongest": 6, "kinetic_energy_and_motion": "Be 59%, O 41%; stretches Be–O"}, {"frequency_cm-1": 735, "symmetry": "E2", "area_percent_of_strongest": "<1", "kinetic_energy_and_motion": "O 60%, Be 39%; stretches Be–O"}, {"frequency_cm-1": 745, "symmetry": "A1", "area_percent_of_strongest": 10, "kinetic_energy_and_motion": "Be 53%, O 46%; stretches Be–O"}, {"frequency_cm-1": 749, "symmetry": "E1", "area_percent_of_strongest": 5, "kinetic_energy_and_motion": "Be 71%, O 29%; stretches Be–O"}, {"frequency_cm-1": 770, "symmetry": "A1", "area_percent_of_strongest": 100, "kinetic_energy_and_motion": "O 51%, Be 48%; stretches Be–O"}, {"frequency_cm-1": 775, "symmetry": "E2", "area_percent_of_strongest": 5, "kinetic_energy_and_motion": "Be 89%; stretches Be–O"}, {"frequency_cm-1": 782, "symmetry": "E2", "area_percent_of_strongest": "<1", "kinetic_energy_and_motion": "Be 69%, O 31%; stretches Be–O"}, {"frequency_cm-1": 797, "symmetry": "A1", "area_percent_of_strongest": 90, "kinetic_energy_and_motion": "O 50%, Be 49%; stretches Be–O"}, {"frequency_cm-1": 809, "symmetry": "E1", "area_percent_of_strongest": 18, "kinetic_energy_and_motion": "Be 69%, O 30%; stretches Be–O"}, {"frequency_cm-1": 912, "symmetry": "A1", "area_percent_of_strongest": 15, "kinetic_energy_and_motion": "Be 78%, O 22%; stretches Be–O"}], "optical_modes_by_where_symmetry_allows_them": {"Raman": "13E2", "Raman and infrared": "9A1 + 12E1", "neither Raman nor infrared": "3A2 + 10B1 + 3B2"}, "mean_electronic_permittivity": 3.12}, "structure": {"cell": {"a": 5.434, "c": 8.86}, "sites": [["Na", "2b", "1/3", "2/3", 0], ["Be", "2a", 0, 0, 0.0646], ["Be", "6c", 0.1657, 0.8343, 0.3125], ["Sb", "2b", "1/3", "2/3", 0.6254], ["O", "2a", 0, 0, 0.2504], ["O", "6c", 0.1614, 0.8386, 0.4972], ["O", "6c", 0.4954, 0.5046, 0.2544]], "relaxed_in": "r²SCAN", "starting_structure": "a measured one from the Crystallography Open Database"}, "ground_state": {"method": "r²SCAN", "program": "dft", "energy_above_hull_meV_per_atom": 0, "magnetic_order": "none"}, "notes_on_the_results": {"notes": ["The line at 797 cm⁻¹ is 90% as strong as the strongest, so a small error could make them change places.", "In the vibration at 770 cm⁻¹, with the largest move of an atom taken as 0.1 Å, the first-order changes of length include −0.12 to +0.13 Å for Be–O (1.63 to 1.65 Å long, and changing most at 1.65) and +0.03 to +0.07 Å for Sb–O (1.98 Å long).", "For the three strongest lines, the sites with at least 15% of the kinetic energy are: Be2 (34%) and O3 (34%) in the A1 line at 770 cm⁻¹; O3 (35%), Be2 (34%) and Be1 (15%) in the A1 line at 797 cm⁻¹; O1 (50%) and O2 (31%) in the A1 line at 644 cm⁻¹. An element's sites are numbered in the structure's order.", "Polar modes are given at their transverse frequencies, with only the Raman area that is scattered within about 15 cm⁻¹ of those. Their longitudinal and oblique waves scatter at other frequencies, up to 1005 cm⁻¹, and are left out of the lines, the total and the shares."]}, "run_times": {"this_property": ["r²SCAN DFPT Γ-point phonons, permittivity and Born charges with their ground state (26 atoms, 75 k-points, further k-points of its own for the field's response): 66 s on 16 vCPUs (Intel Xeon).", "r²SCAN DFPT Raman tensors and χ⁽²⁾ with their ground state (26 atoms, 18 k-points, 48-point k-mesh for the density and further k-points of its own for the field's response): 80 s on 16 vCPUs (Intel Xeon).", "Together these used 39 vCPU-minutes."]}}